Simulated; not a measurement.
{"formula": "Mn2Cu", "space_group": "P-1", "property": "orbital make-up of the electronic states", "method": {"name": "r²SCAN, with Löwdin's projections of the states", "program": "our DFT code", "known_error": "In our tests on 61 crystals, our DFT code and VASP agreed within 0.05 eV on a centre and 1 point on a share nine times in ten, but another choice of orbitals often changes a share by 10 to 60% of itself, and typically moves a centre by 0.1 eV, or by 0.3 for an early metal's d and 0.7 for a metal's p."}, "notes": ["Our DFT code projects the states on free atoms' orbitals, made orthogonal by Löwdin's method, and our own script averages over energy, so counts and shares are approximate.", "A shell's centre is the mean energy of the middle 80% of its filled states, over all its element's atoms, and its marks are the means around their 10% and 90% points. Its count includes its share of the bonds, so a formally empty shell has one too.", "Energies are from the Fermi level, and states are counted down to −12 eV. A shell may have gaps between its marks, so its centre is a mean and needn't be a level. Weight in a distant band can pull a mark far out, and the centre too.", "Densities of states are of both spins, and are converged to about 5%, except beside narrow peaks and in dips. Those at the Fermi level are averaged over about 0.1 eV, so beside a steep edge they take in its tail.", "The rest of the states lies in shells that aren't named, such as most elements' outer s, or in no orbital, as between the atoms. Most metals' empty p shells aren't projected on, so their neighbours' counts and shares take in part of that weight.", "The remaining notes are on the crystal's structure and ground state.", "r²SCAN can give a metal moments that are too large, or that the real one lacks, and can choose the wrong order.", "r²SCAN's large moments on Mn made several metals' volumes over 5% too large in our tests."], "caution": "The crystal's structure or ground state is in some doubt; see the notes after the results.", "values": {"filled_shells": {"Mn 3d": {"electrons_per_atom": 5.6, "centre_eV": -3.26, "lower_mark_eV": -4.7, "upper_mark_eV": -1.3}, "Cu 3d": {"electrons_per_atom": 9.7, "centre_eV": -3.29, "lower_mark_eV": -4.5, "upper_mark_eV": -2.2}}, "states_at_the_fermi_level_per_eV_per_atom": 0.36, "mean_states_per_eV_per_atom_in_ranges_from_the_fermi_level": {"−1.5 to 0 eV": 0.54, "−0.3 to 0 eV": 0.53, "0 to 0.3 eV": 0.25, "0 to 1.5 eV": 0.79}, "shares_at_the_fermi_level_percent": {"Mn 3d": 56, "Cu 3d": 5, "the rest": 39}, "states_at_the_fermi_level_per_eV_per_atom_of_its_element": {"Mn 3d": 0.3, "Cu 3d": 0.055}}, "structure": {"cell": {"a": 4.465, "b": 4.619, "c": 4.901, "alpha": 94.09, "beta": 109.41, "gamma": 118.88}, "sites": [["Mn", "2i", 0.053, 0.4067, 0.2454], ["Mn", "2i", 0.2863, 0.2559, 0.761], ["Cu", "2i", 0.3957, 0.0823, 0.2627]], "relaxed_in": "r²SCAN", "starting_structure": "a calculated one from the Alexandria database"}, "ground_state": {"method": "r²SCAN", "program": "our DFT code", "energy_above_hull_meV_per_atom": 55, "magnetic_order": "antiferromagnetic"}, "notes_on_the_results": {"notes": ["Within 1.5 eV of the Fermi level the density of states, per eV and atom and averaged over about 0.1 eV, is highest (1.82) at the upper end of that range. Within 1.5 eV of the Fermi level it is lowest (0.24) at +0.20 eV.", "The remaining notes are on the crystal's structure and ground state.", "The crystal's relaxation began in space group C2/c with 6 atoms in the primitive cell, and didn't keep that symmetry.", "The crystal lies 55 meV per atom above another structure of this formula, one from our own calculations in space group I4/mmm.", "A non-collinear magnetic order, of which none was calculated, is likely to be lower."]}, "run_times": {"this_property": ["Our DFT code, r²SCAN single point with density of states (12 atoms, 324 k-points, 2,312-point k-mesh for the density of states, spin-polarised): 4.1 min on 16 vCPUs (Intel Xeon)."]}}